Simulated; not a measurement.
{"formula": "Y3Au4Sn4", "space_group": "Immm", "property": "Mössbauer parameters", "of": {"nucleus": "197Au"}, "method": {"name": "r²SCAN", "program": "dft", "known_error": "Those of linear gold(I) were 11 to 38% too small, and those of square-planar gold(III) up to 1.9 mm/s off, most of all where the measured one is near zero."}, "notes": ["Spin–orbit coupling is left out, which can move the gradients at and beside Au and Sn. In our tests it moved some heavy elements' by next to nothing, and Bi's in Bi₂Se₃ by over half."], "values": {"sites": {"Au": {"isomer_shift_mm_per_s": null, "quadrupole_splitting_mm_per_s": -0.97, "Vzz_1e21_V_per_m2": -8.72, "asymmetry": 0.55, "Vzz_axis": "at 55° to its shortest bond (to Sn)"}}}, "structure": {"cell": {"a": 4.552, "b": 7.219, "c": 15.438}, "sites": [["Y", "2a", 0, 0, 0], ["Y", "4j", 0.5, 0, 0.3697], ["Au", "8l", 0, 0.2967, 0.3312], ["Sn", "4h", 0, 0.197, 0.5], ["Sn", "4i", 0, 0, 0.214]], "relaxed_in": "r²SCAN", "starting_structure": "a guess, made by putting other elements into another crystal's structure, and relaxing or resizing it with learned potentials"}, "ground_state": {"method": "r²SCAN", "program": "dft", "energy_above_hull_meV_per_atom": 107, "magnetic_order": "none"}, "notes_on_the_results": {"notes": ["The parameters are for atoms at rest. Velocities are for the γ ray of 77.3 keV. The splitting has the sign of eQVzz, for the ground level's tabulated quadrupole moment Q of +547 mb (Stone, IAEA, INDC(NDS)-0833, 2021).", "At Au the isomer shift comes out as +2.34 mm/s.", "By Löwdin's projections in the DFT code, Au's d orbitals hold 9.65 electrons, and dxy + dx²−y² − (dxz + dyz)/2 − dz² is +0.02, with z along the axis of Vzz. These counts move charge from anions to cations, so they compare only between sites with like neighbours, and to about 0.03 electron. A positive imbalance makes Vzz more positive, but uneven p orbitals, which aren't counted, often outweigh it.", "The isomer shift is against a source in Pt, from the density at the nucleus by a straight line that is fitted to the measured shifts of 12 sites. It misses those by nearly a fifth of their range, so the shift isn't given as a value."]}, "run_times": {"this_property": ["r²SCAN single point with electric field gradients (11 atoms, 960 k-points): 1.8 min on 4 vCPUs (Intel Xeon).", "r²SCAN single point with electric field gradients on a coarser k-mesh as a check (11 atoms, 432 k-points): 33 s on 4 vCPUs (Intel Xeon).", "r²SCAN single point (11 atoms, 432 k-points): 12 s on 16 vCPUs (Intel Xeon).", "Together these used 13 vCPU-minutes."]}}